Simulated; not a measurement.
{"formula": "BiMgO2F", "space_group": "P4mm", "property": "Seebeck coefficient against doping and temperature", "of": {"carriers": "holes"}, "method": {"name": "Boltzmann equation at a constant relaxation time, on HSE06's bands with spin–orbit coupling, as our own script fitted them to its levels and r²SCAN's", "program": "The DFT code and BoltzTraP2 26.3.1", "known_error": "In our only tests with gaps over 1 eV in r²SCAN, on three oxides and TiCoSb, whose gaps reach 2.2 eV, it fell short of all 14 measured coefficients, typically by a third."}, "notes": ["BoltzTraP2 interpolated the bands from 407 k-points that symmetry leaves distinct, and misses further points near the edges by about 2 meV.", "Each mass is that of one parabolic band with as many holes and the same conductivity or Seebeck coefficient.", "The values without an axis are for grains of all orientations side by side.", "While one sign of carrier conducts, the coefficient depends on how the relaxation time changes with energy, and not on its length. The second set of values has scattering in proportion to the density of states, which in doped crystals missed measurements by more, nearly always falling short, and sometimes had the wrong sign.", "Doping only moves the Fermi level in the static crystal's bands, which is crude at 10²¹ per cm³. Phonon drag and polarons are left out, and whether the crystal can be so doped or so heated isn't calculated.", "The remaining notes are on the crystal's structure and ground state.", "With spin–orbit coupling a gap in r²SCAN is usually too narrow, so it needn't be nearer the real one than the gap without."], "caution": "Some of these results are doubtful; see the notes after them.", "structure": {"cell": {"a": 3.836, "c": 4.833}, "sites": [["Bi", "1a", 0, 0, 0], ["Mg", "1b", 0.5, 0.5, 0.3704], ["O", "2c", 0.5, 0, 0.236], ["F", "1b", 0.5, 0.5, 0.7643]], "relaxed_in": "r²SCAN", "starting_structure": "a calculated one from the Open Quantum Materials Database"}, "values": {"net_doping_per_cm3": [1e+18, 1e+19, 1e+20, 1e+21], "seebeck_coefficient_microvolt_per_K": {"300 K": [713, 515, 318, 135], "600 K": [796, 598, 400, 208], "900 K": [842, 644, 446, 250]}, "seebeck_coefficient_with_scattering_by_density_of_states_microvolt_per_K": {"300 K": [668, 470, 275, 107], "600 K": [758, 560, 363, 176], "900 K": [807, 608, 411, 218]}, "seebeck_coefficient_by_axis_microvolt_per_K": {"a": {"300 K": [715, 517, 320, 136], "600 K": [797, 599, 401, 208], "900 K": [843, 645, 446, 251]}, "c": {"300 K": [699, 501, 305, 129], "600 K": [791, 592, 395, 206], "900 K": [835, 637, 439, 243]}}, "conductivity_over_relaxation_time_1e18_per_ohm_m_s": {"300 K": [0.015, 0.15, 1.5, 15], "600 K": [0.015, 0.15, 1.5, 15], "900 K": [0.015, 0.15, 1.5, 15]}, "conductivity_over_relaxation_time_by_axis_1e18_per_ohm_m_s": {"a": {"300 K": [0.02, 0.2, 2.0, 20], "600 K": [0.02, 0.2, 2.0, 20], "900 K": [0.02, 0.2, 2.0, 20]}, "c": {"300 K": [0.0046, 0.046, 0.45, 4.2], "600 K": [0.0043, 0.043, 0.42, 4.2], "900 K": [0.0041, 0.041, 0.41, 4.1]}}, "fermi_level_below_the_valence_band_top_eV": {"300 K": [-0.15, -0.09, -0.03, 0.06], "600 K": [-0.35, -0.23, -0.11, 0.03], "900 K": [-0.57, -0.39, -0.21, -0.02]}, "conductivity_mass_in_electron_masses": {"300 K": [1.9, 1.9, 1.9, 1.9], "600 K": [1.9, 1.9, 1.9, 1.9], "900 K": [1.9, 1.9, 1.9, 1.9]}, "seebeck_mass_in_electron_masses": {"300 K": [5.5, 5.5, 5.5, 5.3], "600 K": [5.2, 5.2, 5.2, 5.1], "900 K": [5.0, 5.0, 5.0, 4.9]}, "highest_power_factor_over_relaxation_time_1e10_W_per_m_K2_s": {"300 K": 27, "600 K": 64, "900 K": 92}, "doping_at_that_power_factor_per_cm3": {"300 K": 9e+20, "600 K": 1e+21, "900 K": 1e+21}, "seebeck_coefficient_at_that_power_factor_microvolt_per_K": {"300 K": 143, "600 K": 208, "900 K": 250}, "gap_of_these_bands_eV": 3.17}, "ground_state": {"method": "r²SCAN", "program": "dft", "energy_above_hull_meV_per_atom": 2, "magnetic_order": "none"}, "notes_on_the_results": {"notes": ["The bands are r²SCAN's, corrected by a fit to HSE06's own levels at 83 k-points. Near the edges the fit misses a point that is left out of it by about 8 meV, on average.", "The bands have a gap of 3.17 eV, against a gap of 2.50 eV in r²SCAN with spin–orbit coupling.", "Within 0.3 eV of their top, the valence bands have maxima at R (2 valleys) and at M (one valley, 0.18 eV lower). Valleys with a barrier of under 15 meV between them count as one.", "The highest power factor is sought among the dopings of 10¹⁷ to 10²¹ per cm³ that give the coefficient the carriers' own sign, and leave the Fermi level within 0.5 eV of the gap. At 600 and 900 K it is still rising at one of those limits.", "The remaining notes are on the crystal's structure and ground state.", "Without spin–orbit coupling, a wide gap in r²SCAN of an oxide of Bi is typically within about 10% of the measured edge of absorption."]}, "run_times": {"this_property": ["r²SCAN+SOC single point with band energies, 4 runs (5 atoms, 150 k-points): from 9 s to 18 s (both of those: bands at 15 k-points) on 4 vCPUs (Intel Xeon), summing to 52 s.", "r²SCAN+SOC single point with band energies, 2 runs (5 atoms, 150 k-points): 8 s (bands at 191 k-points) and 9 s (bands at 242 k-points) on 16 vCPUs (AMD EPYC).", "Gaussian-process model of a hybrid's correction to the bands, 4 runs: 1 to 2 s each on 4 vCPUs (AMD EPYC), summing to 7 s.", "HSE06+SOC single point with band energies, 3 runs (5 atoms, 64 k-points, light settings): from 18 s (bands at 28 k-points) to 21 s (bands at 20 k-points) on 16 vCPUs (AMD EPYC), summing to 59 s.", "BoltzTraP2, band interpolation and Boltzmann transport (5 atoms, 10 bands, 407 irreducible k-points): 26 s on 4 vCPUs (AMD EPYC).", "BoltzTraP2, band interpolation and search for valleys (5 atoms, 10 bands, 407 irreducible k-points): 21 s on 4 vCPUs (AMD EPYC).", "Together these used 27 vCPU-minutes."]}}